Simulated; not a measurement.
{"formula": "Ca2AmNbO6", "space_group": "Pc", "property": "effective masses", "method": {"name": "r²SCAN without spin–orbit coupling or phonons, as the bare bands' conductivity masses, averaged over each edge's carriers at 300 K", "program": "The DFT code and BoltzTraP2 26.3.1"}, "notes": ["A carrier's mass is the harmonic mean over directions.", "The distance to the next band is the least at one k-point, among the states within 0.1 eV of the edge.", "A density-of-states mass is that of one band with both spins which would hold as many carriers.", "The moments are held in their order, which a real crystal may have lost at 300 K. Another order, even of nearly the same energy, can halve or double a heavy mass.", "In reality an actinide's 5f bands are much changed by spin–orbit coupling and by correlation, which are left out, so the figures for any edge that is made of them are only a rough guide.", "Coordinates of k are in the reciprocal axes of the conventional cell.", "The remaining notes are on the crystal's structure and ground state.", "Nearly all the compounds of Am from which the hull is built are copies of like elements' compounds, so a missing competing phase is likelier than usual.", "A partly filled 5f shell has several states in r²SCAN, and a calculation can end in one that is up to 0.1 eV per atom above the lowest, with another gap and another ranking of the magnetic orders. In our tests against measurement, r²SCAN bound trivalent americium too weakly, by about 0.8 eV for each Am atom, and tetravalent by 0.4. So it can make americium divalent where it really isn't.", "The ground state's moments on americium are the spins alone, without the orbital moments that spin–orbit coupling brings. In trivalent americium, the usual kind, the orbital moment cancels the spin, so americium may really have no moment.", "r²SCAN puts the filled 5f levels of americium too high and the empty ones too low, so the real gap may be much wider than r²SCAN's, as it was by 1.5 to 2 eV in our tests of three dioxides.", "The ground state's two gaps alone don't show whether spin–orbit coupling has inverted the bands.", "With spin–orbit coupling a gap in r²SCAN is usually too narrow, unless the bands are inverted, so it needn't be nearer the real one than the gap without.", "r²SCAN can choose the wrong magnetic order, or give one to a crystal that really has none."], "caution": "Some of these results are doubtful; see the notes after them.", "values": {"electron_mass_mₑ": 7.8, "electron_masses_by_direction_mₑ": {"at 2° from the normal to the ab plane": 4.8, "along b": 7.8, "at 2° from a": 20}, "electron_density_of_states_mass_mₑ": 4.2, "effective_density_of_conduction_states_at_300_K_per_cm3": 2.2e+20, "conduction_bottom_at": "zone-boundary point k = (0, 0.5, 0)", "distance_to_the_next_conduction_band_of_its_spin_eV": 0.0, "distance_to_the_conduction_bottom_of_the_other_spin_eV": 1.64, "hole_mass_mₑ": 16, "hole_masses_by_direction_mₑ": {"at 10° from a": 12, "at 10° from the normal to the ab plane": 20, "along b": 21}, "hole_density_of_states_mass_mₑ": 6.8, "effective_density_of_valence_states_at_300_K_per_cm3": 4.4e+20, "valence_top_at": "Γ", "distance_to_the_next_valence_band_of_its_spin_eV": 0.0, "distance_to_the_valence_top_of_the_other_spin_eV": 1.9}, "structure": {"cell": {"a": 5.613, "b": 5.877, "c": 9.82, "beta": 124.44}, "sites": [["Ca", "2a", 0, 0.193, 0], ["Ca", "2a", 0.2353, 0.2506, 0.7488], ["Am", "2a", 0.4686, 0.3022, 0.4901], ["Nb", "2a", 0.7353, 0.2466, 0.2484], ["O", "2a", 0.085, 0.0693, 0.3089], ["O", "2a", 0.394, 0.4113, 0.2074], ["O", "2a", 0.5104, 0.0493, 0.6833], ["O", "2a", 0.6195, 0.3023, 0.0209], ["O", "2a", 0.8446, 0.1874, 0.4819], ["O", "2a", 0.9805, 0.4749, 0.8232]], "relaxed_in": "r²SCAN", "starting_structure": "a guess, made by putting other elements into another crystal's structure, with its cell estimated from like compounds, by learned potentials and a fit to DFT's volumes"}, "ground_state": {"method": "r²SCAN", "program": "dft", "energy_above_hull_meV_per_atom": 22, "magnetic_order": "ferromagnetic", "kind_of_order_is_decided_in_this_method": false}, "notes_on_the_results": {"notes": ["The gap of these bands, 0.56 eV, is well under HSE06's, 3.19, so their edges may be other states than the real ones, or have other shapes.", "The remaining notes are on the crystal's structure and ground state.", "The magnetic order is undecided, since the lowest states are too close to rank with confidence.", "The gap depends on the order: in r²SCAN and on the same k-points, another state, with opposed spins and no net moment, has a gap that is 0.10 eV wider."], "on_the_method": {"known_error": "We have no test on magnets or on bands as narrow as its electrons' and holes', whose masses depend strongly on the functional, and whose real carriers often hop as small polarons."}}, "run_times": {"this_property": ["r²SCAN single point with band energies, 5 runs (20 atoms, 192 k-points, spin-polarised): from 1.9 min (bands at 268 k-points) to 6.5 min (bands at 320 k-points) on 16 vCPUs, summing to 17 min.", "BoltzTraP2, band interpolation and Boltzmann transport (20 atoms, 8 bands, 331 irreducible k-points): 4 s on 4 vCPUs (AMD EPYC).", "Together these used 4.6 vCPU-hours."]}}